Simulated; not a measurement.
{"reaction": "[Co(C₂H₃O₂)(H₂O)₅]²⁺ ⇌ [Co(C₂H₃O₂)(OH)(H₂O)₄]⁺ + H⁺", "what": "Loss of a proton from Co(III) with 1 × acetate, at a net charge of +2", "ligand": {"name": "acetate", "as_a_neutral_molecule": "C₂H₄O₂", "SMILES_without_its_movable_protons,_and_with_its_donors_numbered": "[O-:1]C(C)=[O:2]"}, "about": "An equilibrium in water at 25 °C and infinite dilution, of the sort that decides what wet etches, cleans and polishes dissolve and keep in solution. A complex here has one central atom, and is given in its lowest form found, with whatever number of bound waters that has. Ions and ligands are crossed to fill series, so many of these species would really precipitate, polymerise or react further, or form too slowly to be seen, and none of that is considered.", "series": ["Loss of a proton from M(III) with 1 × acetate, at a net charge of +2", "Loss of a proton from Co(III) with 1 × L, at a net charge of +2", "Loss of a proton from Co(III) with n × acetate, at a net charge of +3 − n", "Loss of a proton from Co(III) with 1 × acetate, at a net charge of q"], "method": {"solvent": "There are two models of the water, both inside a continuum. The fuller one gives each solute 12 explicit outer waters, beyond any that are bound to its centre. The other has no outer waters. The continuum has no hydrogen bonds, and hydrates small or highly charged ions too weakly, so without outer waters a reaction that neutralises charge is often too favourable by many powers of ten.", "structures": "The learned potential OrbMol-v2, with a cheap continuum and corrections from DFT, searched the number of bound waters, the donors, the protons' places, the shape and the conformation. The lowest forms were then relaxed in B3LYP-D4 by PySCF, in C-PCM water with SMD's radii, with def2-SVP on H to F, def2-TZVP on heavier atoms (less the main groups' f functions), and diffuse functions on N, chalcogens and halogens. They were ranked by their free energy in ωB97M-V, the main method, less 8 kJ/mol for each bound water, which is our estimate of its gain from outer waters. The lowest was given outer waters, as were any close second and any likely form with one or two more bound waters, which may last only among outer ones. The lowest of those was then taken, by that method and the potential's vibrations, or by DFT's own where those were in doubt. It's used in every method. The model with no outer waters uses the form from which that cluster was begun, which needn't be its own lowest. Except under its clusters, a species is described below as it is with no outer waters.", "outer_waters": "The learned potential searched about 250 arrangements of the outer waters on that form, and B3LYP-D4 relaxed the whole of the likeliest cluster in which the solute keeps its protons and ligands. Its vibrations are from one-sided differences of DFT's forces, less the potential's estimate of their anharmonic error. A solute X has the chemical potential of X(H₂O)₁₂, less that of (H₂O)₁₂ at a twelfth of the liquid's concentration. One minimum so stands for the liquid's many arrangements. Bound waters may come off as it relaxes, which leaves more than 12 outer ones, and those further ones are subtracted at water's own chemical potential. The solute's conformation isn't searched again among the waters, so it may keep an inner hydrogen bond that they would really open. A free ligand, or an ion with only water's ligands, usually has the mean of two or three independent searches. Any CCSD(T) value with outer waters is ωB97M-V's, plus what CCSD(T) changes in the reaction without them, in which each proton is for this counted as H₃O⁺ less H₂O. There is none if a species has another form among the waters.", "free_energies": "All methods share the terms for nuclear motion: a rigid rotor with B3LYP-D4's unscaled harmonic vibrations, from differences of its forces, with Grimme's free-rotor entropy for modes under about 100 cm⁻¹. Small imaginary wavenumbers, which waters' nearly free turns often give, count as real. The terms include the spin's multiplicity and the symmetry number, which for a complex and its clusters is that of its donors on the nearest ideal polyhedron, halved if it's chiral and its ligand isn't. A linear complex has the whole molecule's, if that is larger. Other forms, conformers and orbital degeneracy aren't counted. Solutes are at 1 mol/L, and water is the pure liquid.", "stand_ins": "So it searched again, with a closed-shell element standing in for the centre, for the forms of [Co(C₂H₃O₂)(H₂O)₅]²⁺, and for the forms of [Co(C₂H₃O₂)(OH)(H₂O)₄]⁺. DFT relaxed both results with the real element, and the second was taken if it was clearly lower or a new form.", "energies": "Final energies are single points by PySCF, in the def2-TZVPD basis with density fitting, in SMD's continuum of water at 25 °C, with SMD18's radii for Br and I and at least 2 Å for each metal. Elements past Kr have def2's scalar-relativistic core potentials, and there is no other relativity, no spin–orbit coupling and no counterpoise correction. The second continuum is C-PCM, with 1.2 times the van der Waals radii (1.32 Å for H, and at least 2.4 Å for metals) and no surface tensions. The values in a vacuum are on the same structures. There most ions with two or more negative charges don't bind their last electrons, which only the basis holds in. CCSD(T) is a composite estimate of its basis limit in a vacuum, with ωB97M-V's solvation energy added: Hartree–Fock in quadruple zeta, MP2's correlation extrapolated from triple and quadruple zeta (both by PySCF), and Psi4's DLPNO-CCSD(T) less its local MP2 in triple zeta, with its normal cut-offs, but for a tight one on pairs and looser ones on triples. The bases are jun-cc-pV(n+d)Z for H, B to F and Al to Cl, cc-pwCVnZ for the d block, and aug-cc-pwCVnZ less its highest diffuse shell for the heavier p block, with core potentials from Cu on. The d block's outer cores and the heavier p block's d shells are correlated, and other cores are frozen. On 14 small reactions of ours, the local approximation was 0.014 eV (0.6% of their mean size) from canonical CCSD(T) on average, and at most 0.04 eV (3%), and bound every complex a little too weakly.", "water": "With outer waters, a water molecule's chemical potential is the step from (H₂O)₁₂ to (H₂O)₁₃, by the means of about 16 searches of each. Without them, it's that of one molecule in the continuum, at 55.34 mol/L.", "protons": "With outer waters, the proton's chemical potential is calculated, as the step from (H₂O)₁₂ to H⁺(H₂O)₁₂. Without them it isn't calculated: its hydration free energy is −1112.5 kJ/mol, which Tissandier and colleagues derived from measurements (as given by Kelly, Cramer and Truhlar, J. Phys. Chem. B 111, 408).", "properties": "Charges, spins and Wiberg's bond orders are of ωB97M-V's orbitals in SMD, in intrinsic atomic orbitals that are built on the free atoms' Hartree–Fock orbitals. The frontier levels are that calculation's too, where the lowest empty one is often a diffuse state, and the dipole is about the centre of mass.", "tests": "Of 464 species that were searched again with twice the starts, 13 came out over 14 kJ/mol lower with outer waters, which is 2.5 powers of ten in a constant, and 13 as much higher. The largest fall was 25 kJ/mol. Of 925 searches of outer waters on ions that had several, 1 ended over 25 kJ/mol above their middle one, or the lower of two. Such a stray is left out, but wouldn't be noticed in a complex with a ligand, which nearly always has only one. In 189 reactions with no outer waters, ωB97M-V/def2-QZVPPD was 2.9 kJ/mol from the main method on average (4.2% of their free energies' mean size). In 189 reactions with no outer waters, ωB97M-V by Psi4 was 0.9 kJ/mol from the main method on average (1.3% of their free energies' mean size).", "runs": "The runs below include those on rival forms, whose warnings needn't apply to the forms that are used."}, "results": [{"model": "with 12 outer waters", "equation": "[Co(C₂H₃O₂)(H₂O)₅]²⁺ ⇌ [Co(C₂H₃O₂)(OH)(H₂O)₄]⁺ + H⁺", "known_error": "Against 183 pKa values of complexes and oxoacids that were measured, or follow from measured constants, ωB97M-V's values with 12 outer waters were 1.6 powers of ten off on average (26% of their mean size), with a mean error of −0.3. The other methods' average misses were: PBE0-D3(BJ) 2.2, r²SCAN-D4 2.6, CCSD(T) 2.1 (on 81). Between like-charged cases that differ only in the ion or the ligand, the 1548 changes were off by 55% of their measured mean size, and 90% of the 1221 of a power of ten or more had the right sign. Within one oxidation state, the 563 changes were off by 80% of their measured mean size, and 85% of the 362 of a power of ten or more had the right sign. The check of ωB97M-V, whose marks were 2 powers of ten, 50% and 85%, was missed. For the 27 with this case's charges, the mean error was −0.4, with a standard deviation of 1.6. Too few have this ion or this ligand to give an error for those.", "scatter": "Independent searches of one solute's outer waters scatter by about 6 kJ/mol, which here is a standard deviation of about 1.4 in the value.", "pKa": {"ωB97M-V": 2.0, "PBE0-D3(BJ)": 0.1, "r²SCAN-D4": -0.4, "CCSD(T)": 0.8}, "agreement": "The 4 methods differ in sign, and span 2.4, or 120% of ωB97M-V's value. They share the structures and the model of the water, whose errors aren't in that spread."}, {"model": "with no outer waters", "equation": "[Co(C₂H₃O₂)(H₂O)₅]²⁺ ⇌ [Co(C₂H₃O₂)(OH)(H₂O)₄]⁺ + H⁺", "known_error": "Against 184 pKa values of complexes and oxoacids that were measured, or follow from measured constants, ωB97M-V's values with no outer waters were 3.7 powers of ten off on average (61% of their mean size), with a mean error of −1.6. The other methods' average misses were: PBE0-D3(BJ) 3.7, r²SCAN-D4 3.6, LC-ωPBE-D3(BJ) 3.8, CCSD(T) 4.3 (on 98). Between like-charged cases that differ only in the ion or the ligand, the 1583 changes were off by 91% of their measured mean size, and 87% of the 1256 of a power of ten or more had the right sign. Within one oxidation state, the 564 changes were off by 118% of their measured mean size, and 85% of the 363 of a power of ten or more had the right sign. The check of ωB97M-V, whose marks were 2 powers of ten, 50% and 85%, was missed. For the 27 with this case's charges, the mean error was −3.1, with a standard deviation of 2.6. Too few have this ion or this ligand to give an error for those.", "pKa": {"ωB97M-V": -2.9, "PBE0-D3(BJ)": -0.4, "r²SCAN-D4": -1.8, "LC-ωPBE-D3(BJ)": -0.4, "CCSD(T)": -2.5}, "agreement": "The 5 methods agree in sign, and span 2.5, or 86% of ωB97M-V's value. They share the structures and the model of the water, whose errors aren't in that spread.", "in_another_continuum": {"ωB97M-V in C-PCM": -8.0}}], "free_energy's_parts_kJ_per_mol": {"ωB97M-V energy in a vacuum": 518.1, "ωB97M-V SMD solvation": 634.6, "the protons' cited hydration": -1112.5, "B3LYP-D4 nuclear motion, with spin and symmetry": -56.6, "total with no outer waters": -16.5, "ωB97M-V change to the model with outer waters": 28.1, "total with 12 outer waters": 11.6}, "species": [{"species": "[Co(C₂H₃O₂)(H₂O)₅]²⁺", "spin": "singlet", "spins_tried": ["singlet", "quintet"], "coordination_number": 6, "shape": "octahedral", "opposite_each_other": ["H₂O and H₂O", "H₂O and H₂O", "H₂O and carboxyl O of C₂H₃O₂"], "bonds_to_the_centre": [{"donor": "carboxyl O of C₂H₃O₂", "B3LYP-D4_lengths_Å": [1.874], "ωB97M-V_bond_orders": [0.47]}, {"donor": "H₂O", "B3LYP-D4_lengths_Å": [1.901, 1.918, 1.921, 1.932, 1.947], "ωB97M-V_bond_orders": [0.41, 0.35, 0.35, 0.33, 0.3]}], "ωB97M-V_charges_e": {"Co": 1.5, "C₂H₃O₂": -0.5, "H₂O, on average": 0.2}, "most_positive_proton": {"on": "O", "ωB97M-V_charge_e": 0.455, "B3LYP-D4_bond_length_Å": 0.975}, "ωB97M-V_levels_eV": {"highest filled": -10.958, "lowest empty": -1.095}, "ωB97M-V_dipole_D": 14.52, "ωB97M-V_SMD_solvation_energy_kJ_per_mol": -965.4, "CCSD_T1_diagnostic": 0.0272, "B3LYP-D4_zero_point_energy_kJ_per_mol": 476.8, "symmetry_number": 4, "searched": {"relaxations by the learned potential": 528, "constitutions ranked by DFT": 32, "forms that DFT began to relax": 27}, "other_forms": [{"form": "[Co(C₂H₃O₂)(H₂O)₄]²⁺", "spin": "singlet", "shape": "octahedral", "donors": {"carboxyl O of C₂H₃O₂": 2, "H₂O": 4}, "free_energy_above_it_with_no_outer_waters_kJ_per_mol": {"ωB97M-V": 8.8, "PBE0-D3(BJ)": 11.5, "r²SCAN-D4": 11.7, "LC-ωPBE-D3(BJ)": 6.3}}, {"form": "[Co(C₂H₄O₂)(OH)(H₂O)₄]²⁺", "spin": "quintet", "shape": "octahedral", "donors": {"carboxyl O of C₂H₄O₂": 1, "H₂O": 4, "OH": 1}, "the_ligands'_movable_protons_are_on": {"carboxyl O": 1}, "free_energy_above_it_with_no_outer_waters_kJ_per_mol": {"ωB97M-V": 38.4, "PBE0-D3(BJ)": 6.7, "r²SCAN-D4": 38.1, "LC-ωPBE-D3(BJ)": 35.7}}], "B3LYP-D4_harmonic_wavenumbers_cm⁻¹": "42 50 69 80 126 138 157 170 198 203 221 232 234 248 281 290 320 340 432 446 464 499 506 525 574 615 619 630 671 679 710 788 802 832 845 874 952 1023 1043 1167 1338 1385 1405 1428 1560 1575 1588 1591 1600 1626 2596 3048 3136 3174 3686 3690 3696 3702 3732 3759 3762 3766 3768", "B3LYP-D4_atoms_Å": "Co 0.000 0.000 0.000; O 0.035 -0.923 -1.631; C 1.043 -1.553 -2.150; C 0.712 -2.340 -3.389; O 2.192 -1.540 -1.670; H 0.003 -1.788 -4.021; H 1.627 -2.577 -3.945; H 0.226 -3.278 -3.075; O -0.231 1.032 1.634; O 1.885 0.054 0.240; O 0.018 -1.674 0.942; O -1.923 -0.128 -0.135; O 0.072 1.650 -0.976; H -0.925 0.679 2.220; H 0.580 1.065 2.175; H 2.219 -0.590 -0.494; H 2.237 0.935 0.017; H -0.882 -1.969 1.175; H 0.514 -1.632 1.781; H -2.389 0.724 -0.041; H -2.175 -0.480 -1.009; H -0.490 2.351 -0.595; H -0.210 1.542 -1.903", "its_clusters_with_outer_waters": [{"hydrogen_bonds_given_to_the_outer_waters": 9, "hydrogen_bonds_taken_from_them": 2, "ωB97M-V_charge_on_them_e": 0.71, "B3LYP-D4_bonds_to_the_centre_Å": {"carboxyl O of C₂H₃O₂": [1.899], "H₂O": [1.905, 1.925, 1.927, 1.931, 1.943]}, "ωB97M-V_chemical_potential_less_that_with_no_outer_waters_kJ_per_mol": -63.1}], "the_first_cluster's_B3LYP-D4_atoms_Å": "Co 0.000 0.000 0.000; O 0.145 -1.397 -1.279; C 1.131 -1.704 -2.038; C 0.870 -2.778 -3.059; O 2.260 -1.158 -1.973; H 0.898 -2.312 -4.057; H 1.675 -3.527 -3.017; H -0.106 -3.254 -2.908; O -0.356 1.397 1.285; O 1.859 0.419 -0.014; O 0.410 -1.278 1.380; O -1.895 -0.425 0.066; O -0.328 1.292 -1.391; H -0.745 1.050 2.141; H 0.464 1.881 1.578; H 2.212 -0.130 -0.785; H 2.043 1.379 -0.236; H -0.425 -1.603 1.825; H 0.941 -0.836 2.102; H -2.398 0.426 0.005; H -2.182 -0.950 -0.742; H -1.124 1.811 -1.123; H -0.609 0.845 -2.255; O -5.430 -1.776 -2.376; H -5.778 -1.132 -3.013; H -5.896 -1.577 -1.548; O -1.933 -1.856 2.558; H -2.366 -1.507 1.758; H -1.799 -1.053 3.113; O -1.198 0.118 -3.564; H -1.756 0.708 -4.092; H -1.815 -0.537 -3.157; O 2.565 2.935 -0.443; H 3.325 2.833 -1.081; H 1.903 3.476 -0.900; O -2.729 -1.665 -2.121; H -2.405 -2.574 -2.225; H -3.716 -1.711 -2.217; O 1.888 2.570 2.204; H 2.318 2.848 1.364; H 1.781 3.373 2.736; O -2.033 2.315 5.492; H -2.356 1.907 6.311; H -2.794 2.812 5.152; O 4.574 2.444 -2.149; H 4.231 1.757 -2.775; H 4.844 3.188 -2.709; O -2.794 2.095 -0.453; H -2.887 2.753 0.255; H -3.527 2.265 -1.066; O 3.523 0.509 -3.788; H 4.190 0.011 -4.284; H 3.082 -0.157 -3.216; O -1.079 0.491 3.680; H -0.141 0.317 3.906; H -1.422 1.135 4.347; O 1.672 0.035 3.358; H 1.943 0.913 3.010; H 2.449 -0.337 3.802"}, {"species": "[Co(C₂H₃O₂)(OH)(H₂O)₄]⁺", "spin": "singlet", "spins_tried": ["singlet", "quintet"], "coordination_number": 6, "shape": "octahedral", "opposite_each_other": ["H₂O and H₂O", "H₂O and OH", "H₂O and carboxyl O of C₂H₃O₂"], "bonds_to_the_centre": [{"donor": "carboxyl O of C₂H₃O₂", "B3LYP-D4_lengths_Å": [1.889], "ωB97M-V_bond_orders": [0.42]}, {"donor": "OH", "B3LYP-D4_lengths_Å": [1.837], "ωB97M-V_bond_orders": [0.6]}, {"donor": "H₂O", "B3LYP-D4_lengths_Å": [1.911, 1.949, 1.957, 1.996], "ωB97M-V_bond_orders": [0.38, 0.31, 0.29, 0.23]}], "ωB97M-V_charges_e": {"Co": 1.47, "C₂H₃O₂": -0.55, "H₂O, on average": 0.16, "OH": -0.55}, "most_positive_proton": {"on": "O", "ωB97M-V_charge_e": 0.447, "B3LYP-D4_bond_length_Å": 0.974}, "ωB97M-V_levels_eV": {"highest filled": -10.484, "lowest empty": -0.29}, "ωB97M-V_dipole_D": 8.55, "ωB97M-V_SMD_solvation_energy_kJ_per_mol": -330.8, "CCSD_T1_diagnostic": 0.0279, "B3LYP-D4_zero_point_energy_kJ_per_mol": 441.6, "symmetry_number": 1, "searched": {"relaxations by the learned potential": 528, "constitutions ranked by DFT": 37, "forms that DFT began to relax": 27}, "other_forms": [{"form": "[Co(C₂H₃O₂)(OH)(H₂O)₃]⁺", "spin": "singlet", "shape": "octahedral", "donors": {"carboxyl O of C₂H₃O₂": 2, "H₂O": 3, "OH": 1}, "free_energy_above_it_with_no_outer_waters_kJ_per_mol": {"ωB97M-V": 6.9, "PBE0-D3(BJ)": 9.5, "r²SCAN-D4": 9.6, "LC-ωPBE-D3(BJ)": 4.6}}, {"form": "[Co(C₂H₃O₂)(OH)(H₂O)₃]⁺", "spin": "quintet", "shape": "octahedral", "donors": {"carboxyl O of C₂H₃O₂": 2, "H₂O": 3, "OH": 1}, "free_energy_above_it_with_no_outer_waters_kJ_per_mol": {"ωB97M-V": 13.3, "PBE0-D3(BJ)": -21.3, "r²SCAN-D4": 9.0, "LC-ωPBE-D3(BJ)": 6.0}}], "B3LYP-D4_harmonic_wavenumbers_cm⁻¹": "44 50 75 107 148 155 161 182 194 210 214 218 230 236 273 276 315 333 391 420 435 493 522 564 591 595 618 626 653 707 744 761 767 814 944 951 1026 1043 1168 1346 1388 1415 1442 1563 1575 1584 1592 1620 2685 3047 3134 3172 3702 3709 3728 3733 3772 3780 3784 3799", "B3LYP-D4_atoms_Å": "Co 0.000 0.000 0.000; O -0.481 0.293 -1.803; C -1.607 0.735 -2.253; C -1.757 0.703 -3.751; O -2.540 1.140 -1.526; H -2.467 1.472 -4.081; H -0.787 0.828 -4.250; H -2.161 -0.286 -4.027; O -1.487 0.936 0.753; O 1.027 1.523 0.052; O -1.112 -1.657 0.024; O 1.471 -1.060 -0.716; O 0.674 -0.408 1.792; H -2.071 1.114 -0.072; H -1.161 1.805 1.047; H 0.947 1.954 -0.813; H -0.582 -2.467 0.119; H -1.757 -1.678 0.752; H 2.327 -0.689 -0.434; H 1.469 -0.997 -1.689; H -0.037 -0.597 2.431; H 1.150 0.363 2.149", "its_clusters_with_outer_waters": [{"hydrogen_bonds_given_to_the_outer_waters": 8, "hydrogen_bonds_taken_from_them": 4, "ωB97M-V_charge_on_them_e": 0.35, "B3LYP-D4_bonds_to_the_centre_Å": {"carboxyl O of C₂H₃O₂": [1.901], "OH": [1.875], "H₂O": [1.921, 1.938, 1.944, 1.97]}, "ωB97M-V_chemical_potential_less_that_with_no_outer_waters_kJ_per_mol": -42.1}], "the_first_cluster's_B3LYP-D4_atoms_Å": "Co 0.000 0.000 0.000; O -1.056 -0.349 -1.542; C -2.052 0.325 -1.990; C -2.560 -0.095 -3.346; O -2.572 1.296 -1.390; H -3.632 0.124 -3.439; H -2.018 0.500 -4.100; H -2.359 -1.156 -3.537; O -1.374 1.005 0.891; O 0.726 1.553 -0.758; O -0.819 -1.592 0.821; O 1.332 -1.099 -0.879; O 1.132 0.265 1.558; H -1.948 1.317 0.131; H -1.029 1.817 1.366; H 0.710 1.495 -1.731; H -0.414 -2.434 0.504; H -0.772 -1.618 1.819; H 2.269 -0.923 -0.582; H 1.339 -0.912 -1.878; H 1.517 -0.559 1.971; H 1.895 0.855 1.346; O 3.903 -0.555 -0.365; H 3.812 0.360 -0.004; H 4.409 -1.061 0.288; O 0.522 1.990 -3.658; H 1.232 2.599 -3.909; H -0.234 2.571 -3.388; O 4.246 -0.511 -3.130; H 4.242 -0.510 -2.146; H 4.696 0.310 -3.382; O 0.019 4.063 -0.394; H 0.303 3.105 -0.520; H 0.816 4.594 -0.542; O -1.521 3.596 -2.699; H -1.018 3.932 -1.924; H -2.073 2.887 -2.313; O 3.020 1.856 0.424; H 2.206 1.888 -0.167; H 3.262 2.766 0.646; O 2.574 -4.158 1.618; H 1.908 -4.093 0.891; H 3.432 -4.211 1.170; O 0.635 -3.659 -0.249; H 0.302 -4.259 -0.934; H 1.003 -2.876 -0.717; O -0.595 -1.819 3.475; H 0.390 -1.841 3.462; H -0.824 -1.011 3.960; O -0.583 3.227 2.128; H -0.306 3.709 1.310; H 0.232 3.096 2.636; O 1.507 -0.625 -3.436; H 1.132 0.272 -3.575; H 2.487 -0.511 -3.461; O 2.090 -1.832 2.883; H 2.809 -1.625 3.499; H 2.338 -2.685 2.433"}], "run_times": ["a search by a learned potential (OrbMol-v2, with a cheap continuum), with single points and forces by B3LYP-D4 in C-PCM water in PySCF, 4 runs (22 to 26 atoms): 505 to 1,392 s each on 8 vCPUs (AMD EPYC, Intel Xeon).", "relaxation of the likeliest forms by B3LYP-D4 in C-PCM water, in PySCF, 6 runs (22 to 23 atoms): 824 to 2,165 s each on 8 vCPUs (AMD EPYC).", "a search by a learned potential (OrbMol-v2, with a cheap continuum and a closed-shell stand-in for the centre), with single points and forces by B3LYP-D4 in C-PCM water in PySCF, 2 runs (22 to 23 atoms): 1,020 to 1,026 s each on 8 vCPUs (AMD EPYC).", "a search by a learned potential (OrbMol-v2, with a cheap continuum), with single points by B3LYP-D4 in C-PCM water in PySCF (3 atoms): 18 s on 8 vCPUs (AMD EPYC).", "relaxation of the likeliest forms by B3LYP-D4 in C-PCM water, in PySCF (3 atoms): 17 s on 4 vCPUs (AMD EPYC).", "vibrations by B3LYP-D4 in C-PCM water, in PySCF (3 atoms): 5 s on 4 vCPUs (AMD EPYC).", "def2-TZVPD single points in PySCF, in four functionals in SMD water, and in ωB97M-V also in C-PCM and a vacuum, 19 runs (3 to 23 atoms): 11 to 1,511 s each on 4 vCPUs (AMD EPYC, Intel Xeon).", "vibrations by B3LYP-D4 in C-PCM water, in PySCF, 6 runs (19 to 23 atoms): 384 to 768 s each on 16 vCPUs (AMD EPYC, Intel Xeon).", "a search of outer waters by a learned potential (OrbMol-v2, with a cheap continuum), 2 runs (58 to 59 atoms): 1,298 to 1,525 s each on 32 vCPUs (AMD EPYC).", "relaxation with outer waters by B3LYP-D4 in C-PCM water, in PySCF, 2 runs (58 to 59 atoms): 1,064 to 2,001 s each on 16 vCPUs (AMD EPYC).", "vibrations with outer waters by B3LYP-D4 in C-PCM water, in PySCF, 6 runs (58 to 59 atoms): 1,719 to 3,108 s each on 32 vCPUs (AMD EPYC).", "def2-TZVPD single points in PySCF, in three functionals in SMD water, 2 runs (58 to 59 atoms): 902 to 1,306 s each on 32 vCPUs (AMD EPYC, Intel Xeon)."]}